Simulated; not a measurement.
{"formula": "La2MgRh3Ga4", "space_group": "P-4m2", "property": "plasma frequency and Fermi velocity", "method": {"name": "r²SCAN", "program": "The DFT code and BoltzTraP2 26.3.1", "known_error": "In our tests on 28 metals, its plasma frequencies missed the measured ones by 13% in the median and were mostly too high, most of all in the magnets Fe and FeSn, at 1.7 and 2.6 times the measured."}, "notes": ["BoltzTraP2 interpolated the bands from 270 irreducible k-points. The sums over the Fermi surface are at 300 K, without spin–orbit coupling. The plasma frequency is Drude's, unscreened. All electrons are taken to have one mean free path λ, which isn't calculated. Correlations that make electrons heavier are left out."], "structure": {"cell": {"a": 4.177, "c": 11.219}, "sites": [["La", "2g", 0, 0.5, 0.2663], ["Mg", "1a", 0, 0, 0], ["Rh", "1b", 0.5, 0.5, 0], ["Rh", "2g", 0, 0.5, 0.6277], ["Ga", "1c", 0.5, 0.5, 0.5], ["Ga", "1d", 0, 0, 0.5], ["Ga", "2g", 0, 0.5, 0.8572]], "relaxed_in": "r²SCAN", "starting_structure": "a calculated one from the Alexandria database"}, "values": {"plasma_frequency_eV": 3.86, "rms_fermi_velocity_1e5_m_per_s": 3.91, "resistivity_times_mean_free_path_1e-16_ohm_m2": 13.7, "lowest_plasma_frequency_eV": 2.2, "highest_plasma_frequency_eV": 4.46, "resistivity_times_mean_free_path_along_best_axis_1e-16_ohm_m2": 10.4, "resistivity_times_mean_free_path_along_worst_axis_1e-16_ohm_m2": 37.7}, "ground_state": {"method": "r²SCAN", "program": "dft", "energy_above_hull_meV_per_atom": 83, "magnetic_order": "none"}, "notes_on_the_results": {"notes": ["The plasma frequency is 4.46 eV in the ab plane and 2.20 along c, with a root mean square of 3.86. On their own k-mesh, these sums have 0.73 states per eV and atom at the Fermi level.", "The resistivity times λ is 10.4 × 10⁻¹⁶ Ω m² in the ab plane and 37.7 along c, with a harmonic mean of 13.7."]}, "run_times": {"this_property": ["r²SCAN single point with band energies (10 atoms, 256 k-points, bands at 50 k-points): 18 s on 4 vCPUs (AMD EPYC).", "r²SCAN single point with band energies, 4 runs (10 atoms, 256 k-points): from 11 s (bands at 105 k-points) to 35 s (bands at 270 k-points) on 16 vCPUs, summing to 94 s.", "BoltzTraP2, band interpolation and Boltzmann transport, 3 runs (10 atoms, 9 bands): from 5 s (270 irreducible k-points) to 6 s (105 irreducible k-points) on 4 vCPUs (AMD EPYC), summing to 17 s.", "Together these used 27 vCPU-minutes."]}}